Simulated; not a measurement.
{"formula": "C9H13ClN2O5", "space_group": "P-1", "property": "spin–orbit splittings at the band edges", "method": {"name": "r²SCAN with spin–orbit coupling", "program": "dft", "known_error": "In our tests on 11 semiconductors with no atom heavier than tellurium, r²SCAN's split-off energies were typically 5% under the measured ones (in Carrier and Wei, arXiv:cond-mat/0403409), while its gaps are usually too narrow, and its spin splittings have had only one test against measurement (Sakano et al., arXiv:1205.3005)."}, "notes": ["The bands, and so the gap, were made self-consistent with spin–orbit coupling, with no atom moved.", "The crystal has an inversion, which with time reversal keeps every level twofold, so no band's spins are split.", "Coordinates of k are in the reciprocal axes of the conventional cell.", "The remaining notes are on the crystal's structure and ground state.", "In a crystal of molecules, the gap in r²SCAN+rVV10 was typically 35 to 45% narrower than by G₀W₀ in our tests."], "values": {"r²SCAN_gap_without_the_coupling_eV": 3.05, "r²SCAN_gap_with_the_coupling_eV": 3.05, "valence_top_at": "zone-boundary point k = (0, 0.5, 0)", "conduction_bottom_at": "near k = (0.5, −0.5, 0.33)", "valence_spin_splitting_meV": 0, "valence_spin_splitting_coefficient_α_eV_Å": 0, "conduction_spin_splitting_meV": 0, "conduction_spin_splitting_coefficient_α_eV_Å": 0}, "structure": {"cell": {"a": 4.818, "b": 8.852, "c": 13.022, "alpha": 91.6, "beta": 89.18, "gamma": 102.29}, "sites": [["C", "2i", -0.0071, 0.4714, 0.1752], ["C", "2i", 0.1259, 0.6384, 0.8975], ["C", "2i", 0.1181, 0.1816, 0.169], ["C", "2i", 0.1495, 0.7369, 0.535], ["C", "2i", 0.1823, 0.4353, 0.2456], ["C", "2i", 0.2083, 0.9286, 0.3912], ["C", "2i", 0.247, 0.2891, 0.2416], ["C", "2i", 0.2787, 0.7803, 0.4294], ["C", "2i", 0.3275, 0.5531, 0.3234], ["H", "2i", 0.0207, 0.0855, 0.6189], ["H", "2i", -0.034, 0.636, 0.3373], ["H", "2i", 0.0574, 0.4155, 0.8263], ["H", "2i", 0.0826, 0.2882, 0.4695], ["H", "2i", 0.1474, 0.8596, 0.9528], ["H", "2i", 0.1518, 0.0649, 0.1603], ["H", "2i", 0.2154, 0.6346, 0.5625], ["H", "2i", 0.2149, 0.8324, 0.5904], ["H", "2i", 0.2705, 0.6184, 0.9561], ["H", "2i", 0.2784, 1.0234, 0.4466], ["H", "2i", 0.3117, 0.9578, 0.3172], ["H", "2i", 0.3964, 0.2604, 0.2952], ["H", "2i", 0.5089, 0.792, 0.4318], ["O", "2i", 0.2779, 0.0848, 0.963], ["O", "2i", 0.2721, 0.8274, 0.1145], ["O", "2i", 0.3104, 0.1421, 0.7859], ["O", "2i", 0.417, 0.3441, 0.9124], ["O", "2i", 0.4303, 0.4498, 0.6478], ["N", "2i", 0.0617, 0.7785, 0.8978], ["N", "2i", 0.1762, 0.6555, 0.3552], ["Cl", "2i", 0.4325, 0.1858, 0.8856]], "relaxed_in": "r²SCAN+rVV10", "starting_structure": "a measured one from the Crystallography Open Database"}, "ground_state": {"method": "r²SCAN+rVV10", "program": "dft", "energy_above_hull_meV_per_atom": 461, "magnetic_order": "none"}, "notes_on_the_results": {"notes": ["Without the coupling, neither edge is a threefold level that lies clear of the other bands, so no split-off energy is given.", "The remaining notes are on the crystal's structure and ground state.", "Its volume ends 9% smaller than in the measured structure from which it began. The calculation leaves out thermal and zero-point expansion."]}, "run_times": {"this_property": ["r²SCAN single point, 2 runs (60 atoms): 5 s (20 k-points) and 37 s (84 k-points) on 16 vCPUs.", "r²SCAN single point with band energies, 2 runs (60 atoms, 20 k-points): 12 s (bands at 51 k-points) and 30 s (bands at 82 k-points) on 16 vCPUs.", "r²SCAN+SOC single point with band energies (60 atoms, 20 k-points, with a search for the band edges over many further k-points): 34 s on 16 vCPUs (Intel Xeon).", "Together these used 31 vCPU-minutes."]}}